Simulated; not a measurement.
{"formula": "Ba3Zr2S7", "space_group": "P4_2/mnm", "property": "the gap and the moments in a hybrid functional", "method": {"name": "a hybrid functional, starting from the crystal as relaxed in r²SCAN+rVV10", "program": "dft", "settings": {"hybrid": "B3LYP"}, "run_in": "B3LYP", "as_run": ["The DFT code calculated the crystal as relaxed in r²SCAN+rVV10, with no atom moved, in B3LYP, which has 20% exact exchange at every range, with parameters fitted to molecules."], "in_general": "Bands and any moments are made self-consistent in the hybrid from the ground state's magnetic order, with atoms held and without spin–orbit coupling. The less a crystal screens, the more exact exchange it needs. In our tests against 125 nonmagnetic solids' measured gaps, HSE06 was mostly nearer where PBE0 gave under 5 eV, which averaged 0.5 too wide. PBE0 was nearer above. Beyond 6.5 eV both fell short. The DFT code gives the levels and the moments, and our own scripts find the band edges among them."}, "notes": ["The DFT code calculated the crystal as relaxed in r²SCAN+rVV10, with no atom moved, in B3LYP, which has 20% exact exchange at every range, with parameters fitted to molecules."], "values": {"band_gap_by_B3LYP_in_eV": 2.03}, "structure": {"cell": {"a": 7.094, "c": 25.373}, "sites": [["Ba", "4f", 0.2455, 0.2455, 0], ["Ba", "8j", 0.2624, 0.2624, 0.1813], ["Zr", "8j", 0.2506, 0.2506, 0.4002], ["S", "4e", 0, 0, 0.1111], ["S", "4e", 0, 0, 0.4176], ["S", "4g", 0.2087, 0.7913, 0], ["S", "8h", 0, 0.5, 0.0956], ["S", "8j", 0.2174, 0.2174, 0.3019]], "relaxed_in": "r²SCAN+rVV10", "starting_structure": "a measured one from the Crystallography Open Database"}, "notes_on_the_results": {"notes": ["Band gap (B3LYP): 2.03 eV, indirect, from M to Γ. The least direct gap is 2.10 eV, at Γ. r²SCAN+rVV10's own gap is 1.09 eV, and its least direct gap is 1.17 eV."]}, "run_times": {"this_calculation": ["B3LYP single point with band energies (48 atoms, 9 k-points, bands at 6 k-points): 2.4 min on 32 vCPUs (Intel Xeon)."]}}